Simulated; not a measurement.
{"formula": "NaHf2(AsO4)3", "space_group": "R-3c", "property": "point defect", "of": {"defect": "F on O's site", "site": ["O", "36f", 0.0227, 0.1838, 0.9166]}, "method": {"name": "HSE06 supercell at one k-point, with the atoms held where r²SCAN left them after a search in PBEsol, and corrected for its size", "program": "VASP 6.6.1, with our DFT code for the band gap and the permittivities, and pydefect 0.10.1 for the correction"}, "notes": ["Charges from +1 to −1 were calculated, in a supercell of 108 atoms whose images lie 9.3 Å apart. There, at one mean-value k-point, away from Γ, VASP relaxed twelve defect structures with PBEsol, and then, with r²SCAN, the best at each charge that the defect held. A relaxation stops, often at its first step in the second functional, once it is predicted to gain under 4 meV more in the first or 8 meV in the second, and that gain is counted. One that runs out of steps may have up to 50 meV left. The size correction (after Kumagai and Oba) uses a static permittivity of 8.4 to 9.5 by axis. Of two sites it is on the one that is lowest at a charge of +1, by 0.01 eV in PBEsol. Its other charges were started only there, and on another site its levels may differ.", "VASP then ran HSE06 on four of the defect's structures and on the perfect cell, with the atoms held. Those are the states that were stable in r²SCAN or might become so, and the hybrid hasn't tested any other charge. The valence-band top is the perfect cell's highest level, moved by r²SCAN's step from its k-point to the true top, and the gap of 6.2 eV is HSE06's by our DFT code. These values leave out spin–orbit coupling, which hardly changes the ground state's gap.", "Only the nearest neighbours are listed, so longer bonds may be left out.", "The remaining notes are on the crystal's structure and ground state.", "The gap in r²SCAN is typically 20 to 30% too narrow, by our tests."], "caution": "Some of these results are doubtful; see the notes after them.", "values": {"host_band_gap_eV": 6.2, "stable_charges": [1, -1], "transition_levels": [{"charges": "+1/-1", "above_valence_band_eV": 3.19, "below_conduction_band_eV": 3.01}]}, "structure": {"cell": {"a": 9.168, "c": 22.932}, "sites": [["Na", "6b", 0, 0, 0], ["Hf", "12c", 0, 0, 0.1426], ["As", "18e", 0.2909, 0, 0.25], ["O", "36f", 0.0111, 0.1923, 0.1902], ["O", "36f", 0.0227, 0.1838, 0.9166]], "relaxed_in": "r²SCAN", "starting_structure": "a calculated one from the Materials Cloud three-dimensional crystals database, as copied in the data set Massive Atomic Diversity"}, "ground_state": {"method": "r²SCAN", "program": "our DFT code", "energy_above_hull_meV_per_atom": 0, "magnetic_order": "none"}, "notes_on_the_results": {"notes": ["As the Fermi level rises through the gap, the defect's charge goes from +1 to −1. (+1/−1) lies 3.19 eV above the valence-band top and 3.01 eV below the conduction-band bottom. It takes more than one electron at once (negative U), and there the charge 0 lies 0.44 eV higher.", "Counting from the valence-band top, the study from r²SCAN's energies, in the same gap, has (+1/−1) at 3.06 eV.", "At a charge of +1, it has 1 As at 1.81 Å and 1 Hf at 2.28 Å, where O had 1 As at 1.68 Å, 1 Hf at 2.09 Å and 1 Na at 2.49 Å (of which 1 Na is now 2.69 Å away). At a charge of −1, it has 1 Hf at 1.94 Å and 1 Na at 2.25 Å, where O had 1 As at 1.68 Å, 1 Hf at 2.09 Å and 1 Na at 2.49 Å (of which 1 As is now 3.37 Å away), and one As atom has moved 1.6 Å away from the defect's site.", "HSE06 often makes so wide a gap too narrow, by a few tenths of an eV or, in the widest, by over 2 eV, so levels may lie further from one edge or both than is given, and one just inside the true gap may be missed."], "on_the_method": {"known_error": "Twenty donors' levels were 0.13 eV from measured ones on average, but the eight deeper than 0.1 eV were 0.3 off and the worst 1.2."}}, "run_times": {"this_property": ["Our DFT code, HSE06 single point (36 atoms, 2×2×2 k-mesh): 71 s on 16 vCPUs (AMD EPYC).", "Our DFT code, r²SCAN single point with band energies (36 atoms, 50 k-points, bands at 4 k-points): 10 s on 16 vCPUs (AMD EPYC).", "Our DFT code, r²SCAN DFPT Γ-point phonons, permittivity and Born charges with their ground state (36 atoms, 16 k-points, further k-points of its own for the field's response): 96 s on 16 vCPUs (AMD EPYC).", "pydefect, finite-size charge corrections, 20 runs: 2 to 5 s each on 4 vCPUs, summing to 55 s.", "Its runs, timed or not, include those on the perfect crystal, and the semilocal search for the defect's structures."]}}